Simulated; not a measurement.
{"formula": "Zr3Ag4Zn2", "space_group": "Cccm", "property": "electric field gradients and quadrupole couplings", "method": {"name": "r²SCAN", "program": "dft", "known_error": "In our tests on 74 crystals, 83 quadrupole couplings of various elements lay typically 10% from the measured ones, and within 25% four times in five, though small ones can be far off."}, "notes": ["The gradients are for atoms at rest. Vzz is the tensor's principal value of largest size. A coupling is the size of eQVzz/h, for the isotope's tabulated quadrupole moment Q (Stone, IAEA, INDC(NDS)-0833, 2021). A site's number counts its element's sites in the structure's order."], "values": {"sites": {"Zr1": {"Vzz_1e21_V_per_m2": 5.42, "asymmetry": 0.54, "isotope": "91Zr", "quadrupole_coupling_size_MHz": 23.1, "highest_NQR_line_MHz": 6.58}, "Zr2": {"Vzz_1e21_V_per_m2": 5.72, "asymmetry": 0.26, "isotope": "91Zr", "quadrupole_coupling_size_MHz": 24.3, "highest_NQR_line_MHz": 7.21}, "Ag1": {"Vzz_1e21_V_per_m2": 9.48, "asymmetry": 0.2}, "Ag2": {"Vzz_1e21_V_per_m2": 8.1, "asymmetry": 0.17}, "Zn": {"Vzz_1e21_V_per_m2": 5.65, "asymmetry": 0.29, "Vzz_axis": "along c (towards a neighbouring Ag)", "isotope": "67Zn", "quadrupole_coupling_size_MHz": 16.7, "highest_NQR_line_MHz": 4.92}}}, "structure": {"cell": {"a": 8.111, "b": 14.082, "c": 5.641}, "sites": [["Zr", "4a", 0, 0, 0.25], ["Zr", "8h", 0, 0.3344, 0.25], ["Ag", "8l", 0.1591, 0.1668, 0], ["Ag", "8l", 0.1707, 0.5039, 0], ["Zn", "8l", 0.17, 0.8294, 0]], "relaxed_in": "r²SCAN", "starting_structure": "a calculated one from the Alexandria database"}, "ground_state": {"method": "r²SCAN", "program": "dft", "energy_above_hull_meV_per_atom": 24, "magnetic_order": "none"}, "notes_on_the_results": {"notes": ["At Zr1, Zr2, Ag1 and Ag2, a coarser mesh of k-points may change the gradient by up to a quarter, or by 0.04 × 10²¹ V/m² where it is small."]}, "run_times": {"this_property": ["r²SCAN single point with electric field gradients, 2 runs (18 atoms): 13 s (280 k-points) and 32 s (648 k-points) on 16 vCPUs."]}}